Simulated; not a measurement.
{"material": "amorphous Si₀.₆B₀.₄O₁.₈ on monolayer WS₂", "family": "amorphous insulators on monolayer channels", "design": {"channel": "WS2", "host": "Si", "guest": "B", "share": 0.4, "nitrogen": 0}, "what": "one cell of amorphous Si₀.₆B₀.₄O₁.₈", "formula": "B18O81Si27", "method": "Quenched from the melt with the learned potential PET-MAD, which also gave the vibrations, and relaxed with its cell in r²SCAN (our DFT code). The gap with vibrations is from one snapshot, so its difference from the gap at rest is noisy. A gap is at Γ. It passes over one filled level for every 20 anions, and up to as many empty ones that are spread over fewer than ten atoms. The optical permittivity is from r²SCAN in VASP.", "check_against_measurements": {"summary": "This method failed its check, against 20 barriers for holes by photoemission on MoS₂ and WS₂ of one or more layers. A change of insulator was 1.31 eV off (root mean square), where 0.5 was allowed and predicting no change gives 1.28. The values were 1.0 eV off, and the worst, one each of TiO₂ and ZnO, 2.5 eV. Three changes of channel on silica were 0.95 eV off, against 0.57. Six conduction edges by internal photoemission were from 0.4 eV too low to 1.4 eV too high. These figures are from before hydrogen was tethered to the anions in the melt. The channel's gap, which the barrier for electrons subtracts, is unchecked, as are the density, the permittivity and the bonds.", "properties": {}}, "caveats": ["By our own rule, a cell is partly crystallised if its cations' strongest Bragg peak is over half a perfect crystal's. Glassy ones have 0.15 to 0.4 of it, and some lie between.", "The hybrid's gaps of these glasses can miss those of real films by about 2 eV either way. Silica's is 9.9 eV against a measured 8.9 (Afanas'ev and Stesmans, 2000)."], "quench_ps": 13.8, "partly_crystallised": false, "density_g_cm3": 1.887, "optical_permittivity_zz": 2.004, "gap_ev": {"r2scan": 6.56, "hse06": 7.638, "dielectric_dependent_pbe0": 10.977, "dielectric_dependent_pbe0_with_vibrations": 10.633}, "cations": {"B": {"anions_around": 3.0, "median_bond_angstrom": 1.367}, "Si": {"anions_around": 4.0, "median_bond_angstrom": 1.621}}, "largest_force_left_ev_angstrom": 0.035, "structure_from_learned_potential": {"lattice_angstrom": [[12.395, 0.0, 0.0], [0.0, 12.395, 0.0], [0.0, 0.0, 12.395]], "sites_fractional": [["O", 0.1445, 0.123, 0.6388], ["Si", 0.1961, 0.3442, 0.0325], ["O", 0.105, 0.3023, 0.1162], ["Si", 0.9125, 0.0161, 0.8209], ["O", 0.0582, 0.8068, 0.8832], ["O", 0.9441, 0.8131, 0.26], ["O", 0.5471, 0.8873, 0.6844], ["O", 0.7436, 0.2947, 0.5065], ["B", 0.5619, 0.8043, 0.2025], ["Si", 0.018, 0.914, 0.2944], ["O", 0.1894, 0.7216, 0.7401], ["O", 0.8118, 0.0975, 0.5319], ["O", 0.9455, 0.7373, 0.0237], ["O", 0.6805, 0.5953, 0.7811], ["O", 0.3995, 0.973, 0.5506], ["O", 0.143, 0.7108, 0.1627], ["Si", 0.502, 0.3747, 0.9311], ["O", 0.2497, 0.2802, 0.7272], ["B", 0.0957, 0.9671, 0.0927], ["Si", 0.4608, 0.6526, 0.255], ["B", 0.1098, 0.2711, 0.2228], ["Si", 0.5831, 0.1851, 0.2955], ["Si", 0.5968, 0.7462, 0.406], ["Si", 0.1296, 0.565, 0.9701], ["Si", 0.6721, 0.2875, 0.0778], ["B", 0.375, 0.0397, 0.8917], ["O", 0.8557, 0.2046, 0.3437], ["B", 0.0621, 0.6336, 0.1594], ["O", 0.709, 0.726, 0.4691], ["B", 0.4268, 0.0759, 0.5776], ["O", 0.9403, 0.0155, 0.3206], ["O", 0.2123, 0.2803, 0.5085], ["O", 0.4733, 0.3725, 0.216], ["O", 0.1009, 0.9561, 0.2017], ["B", 0.5839, 0.1416, 0.6815], ["O", 0.8394, 0.2219, 0.6772], ["O", 0.0465, 0.1905, 0.2605], ["O", 0.0358, 0.0069, 0.7812], ["O", 0.7448, 0.7899, 0.0143], ["B", 0.1054, 0.8743, 0.5032], ["O", 0.1765, 0.3204, 0.2953], ["O", 0.3284, 0.9611, 0.2563], ["O", 0.3905, 0.5582, 0.201], ["O", 0.6496, 0.2286, 0.1916], ["Si", 0.7385, 0.2974, 0.6386], ["Si", 0.7696, 0.1826, 0.4398], ["Si", 0.1128, 0.0026, 0.676], ["Si", 0.4602, 0.8624, 0.5901], ["O", 0.3423, 0.121, 0.8244], ["Si", 0.8298, 0.1113, 0.026], ["O", 0.9853, 0.7231, 0.6953], ["O", 0.5733, 0.4248, 0.8354], ["O", 0.5937, 0.0799, 0.7724], ["O", 0.3664, 0.7863, 0.6404], ["O", 0.4674, 0.4662, 0.0196], ["O", 0.0179, 0.912, 0.0369], ["O", 0.793, 0.7054, 0.6784], ["O", 0.7935, 0.5819, 0.052], ["O", 0.8958, 0.7409, 0.5265], ["Si", 0.2606, 0.2792, 0.3864], ["O", 0.1657, 0.4419, 0.9514], ["Si", 0.6918, 0.4681, 0.807], ["B", 0.0057, 0.8198, 0.9787], ["Si", 0.3697, 0.8535, 0.1948], ["O", 0.2234, 0.2466, 0.9483], ["O", 0.6156, 0.8225, 0.2983], ["O", 0.7434, 0.4123, 0.6995], ["O", 0.3023, 0.1568, 0.357], ["B", 0.4542, 0.3436, 0.3212], ["O", 0.6405, 0.9006, 0.8729], ["O", 0.4383, 0.959, 0.8533], ["O", 0.3604, 0.3643, 0.3751], ["O", 0.3531, 0.1546, 0.5908], ["O", 0.7629, 0.2211, 0.0136], ["O", 0.2936, 0.808, 0.0965], ["Si", 0.8279, 0.6913, 0.9897], ["O", 0.4003, 0.3226, 0.8713], ["O", 0.4835, 0.109, 0.2563], ["O", 0.5311, 0.2817, 0.3679], ["Si", 0.0707, 0.7116, 0.7935], ["B", 0.7688, 0.6603, 0.7746], ["O", 0.5316, 0.6366, 0.3654], ["O", 0.5489, 0.6985, 0.1674], ["B", 0.2658, 0.0725, 0.0612], ["O", 0.7681, 0.4508, 0.9123], ["O", 0.3504, 0.041, 0.9983], ["O", 0.0673, 0.599, 0.8603], ["O", 0.6663, 0.1292, 0.379], ["O", 0.2893, 0.1343, 0.1504], ["Si", 0.2399, 0.809, 0.6578], ["B", 0.9305, 0.707, 0.2865], ["O", 0.0568, 0.5588, 0.079], ["Si", 0.4052, 0.4476, 0.1332], ["B", 0.2227, 0.723, 0.0858], ["B", 0.8357, 0.1178, 0.6381], ["B", 0.8168, 0.7162, 0.451], ["O", 0.0552, 0.9467, 0.5714], ["O", 0.7165, 0.4115, 0.0933], ["O", 0.6284, 0.2413, 0.6801], ["Si", 0.5544, 0.9559, 0.7942], ["B", 0.7596, 0.4813, 0.0193], ["O", 0.9052, 0.1037, 0.9183], ["O", 0.8545, 0.9081, 0.8711], ["Si", 0.7459, 0.9026, 0.9475], ["O", 0.378, 0.7527, 0.2793], ["O", 0.2177, 0.93, 0.706], ["O", 0.1663, 0.0313, 0.0385], ["O", 0.2249, 0.6541, 0.9983], ["O", 0.5193, 0.8071, 0.4902], ["B", 0.8922, 0.7255, 0.6359], ["Si", 0.2386, 0.2099, 0.6163], ["O", 0.847, 0.0352, 0.7086], ["O", 0.566, 0.285, 0.0011], ["O", 0.7503, 0.0062, 0.0267], ["Si", 0.9308, 0.1327, 0.2642], ["O", 0.1793, 0.8022, 0.5416], ["O", 0.8354, 0.6745, 0.8606], ["Si", 0.3536, 0.0898, 0.2568], ["Si", 0.3014, 0.2445, 0.8421], ["O", 0.0887, 0.8763, 0.3956], ["O", 0.8918, 0.1173, 0.1404], ["O", 0.5331, 0.1014, 0.5926], ["O", 0.4945, 0.8801, 0.1567], ["O", 0.8506, 0.6765, 0.3548], ["O", 0.2945, 0.3874, 0.106], ["O", 0.9879, 0.6269, 0.2392]]}, "structure_after_r2scan": {"lattice_angstrom": [[13.047, -0.412, -0.011], [-0.412, 12.781, -0.223], [-0.011, -0.223, 11.887]], "sites_fractional": [["O", 0.1337, 0.12, 0.6734], ["Si", 0.1977, 0.3521, 0.0302], ["O", 0.1148, 0.3036, 0.119], ["Si", 0.907, 0.0176, 0.8188], ["O", 0.0524, 0.7933, 0.8763], ["O", 0.943, 0.842, 0.2523], ["O", 0.5499, 0.8722, 0.6959], ["O", 0.7453, 0.2895, 0.5017], ["B", 0.5622, 0.8055, 0.1996], ["Si", 0.0246, 0.9357, 0.2911], ["O", 0.1839, 0.7259, 0.7259], ["O", 0.7939, 0.097, 0.5279], ["O", 0.9292, 0.7463, 0.0171], ["O", 0.6757, 0.5866, 0.7702], ["O", 0.4419, 0.9776, 0.5527], ["O", 0.1315, 0.7326, 0.1526], ["Si", 0.5168, 0.3609, 0.9349], ["O", 0.2812, 0.2611, 0.7222], ["B", 0.0974, 0.9668, 0.0775], ["Si", 0.4683, 0.653, 0.2533], ["B", 0.1194, 0.2752, 0.229], ["Si", 0.5792, 0.1916, 0.293], ["Si", 0.6004, 0.752, 0.4091], ["Si", 0.1246, 0.5663, 0.9678], ["Si", 0.6897, 0.2961, 0.0809], ["B", 0.3773, 0.0313, 0.8946], ["O", 0.8478, 0.1954, 0.3387], ["B", 0.0494, 0.6578, 0.1506], ["O", 0.7091, 0.7405, 0.4722], ["B", 0.4062, 0.0678, 0.598], ["O", 0.9647, 0.0373, 0.3314], ["O", 0.2111, 0.2464, 0.5119], ["O", 0.454, 0.3594, 0.23], ["O", 0.1009, 0.9757, 0.1915], ["B", 0.5683, 0.1476, 0.6898], ["O", 0.8184, 0.218, 0.686], ["O", 0.0377, 0.2273, 0.2803], ["O", 0.0232, 0.9903, 0.7923], ["O", 0.7403, 0.8014, 0.0159], ["B", 0.1133, 0.8862, 0.4977], ["O", 0.2054, 0.2984, 0.2922], ["O", 0.3459, 0.9525, 0.2636], ["O", 0.4053, 0.55, 0.2064], ["O", 0.6462, 0.2485, 0.1962], ["Si", 0.7316, 0.2912, 0.6378], ["Si", 0.7613, 0.1783, 0.4335], ["Si", 0.1065, 0.9965, 0.6927], ["Si", 0.4656, 0.8627, 0.5952], ["O", 0.3259, 0.1077, 0.8456], ["Si", 0.8388, 0.1187, 0.0332], ["O", 0.9879, 0.7041, 0.6807], ["O", 0.5684, 0.4211, 0.8305], ["O", 0.6137, 0.0714, 0.7468], ["O", 0.3585, 0.809, 0.6427], ["O", 0.4843, 0.4438, 0.0331], ["O", 0.016, 0.9125, 0.0255], ["O", 0.8094, 0.65, 0.6563], ["O", 0.7784, 0.598, 0.0497], ["O", 0.8922, 0.7425, 0.5168], ["Si", 0.272, 0.2577, 0.394], ["O", 0.155, 0.4467, 0.9605], ["Si", 0.6827, 0.4658, 0.8012], ["B", 0.9984, 0.818, 0.97], ["Si", 0.3794, 0.8463, 0.1985], ["O", 0.2258, 0.2615, 0.9393], ["O", 0.6159, 0.8261, 0.2988], ["O", 0.7373, 0.4057, 0.6977], ["O", 0.3173, 0.1452, 0.3587], ["B", 0.4511, 0.3319, 0.3403], ["O", 0.6357, 0.9214, 0.8905], ["O", 0.4496, 0.9802, 0.8382], ["O", 0.368, 0.3447, 0.4081], ["O", 0.3071, 0.0891, 0.5829], ["O", 0.7801, 0.2258, 0.0354], ["O", 0.2971, 0.8028, 0.1019], ["Si", 0.8127, 0.7047, 0.9854], ["O", 0.4193, 0.2915, 0.8874], ["O", 0.4849, 0.1143, 0.2422], ["O", 0.53, 0.2779, 0.3774], ["Si", 0.0717, 0.7023, 0.7812], ["B", 0.767, 0.6438, 0.7592], ["O", 0.5401, 0.6412, 0.3639], ["O", 0.5474, 0.7022, 0.1593], ["B", 0.2718, 0.0434, 0.0566], ["O", 0.7564, 0.4594, 0.9103], ["O", 0.3552, 0.006, 0.0019], ["O", 0.075, 0.5933, 0.8476], ["O", 0.6565, 0.1317, 0.3715], ["O", 0.2912, 0.1083, 0.1485], ["Si", 0.2366, 0.8217, 0.6563], ["B", 0.92, 0.739, 0.2728], ["O", 0.0447, 0.5767, 0.0723], ["Si", 0.4094, 0.4378, 0.1415], ["B", 0.2179, 0.7283, 0.0852], ["B", 0.8243, 0.1193, 0.6376], ["B", 0.8097, 0.7322, 0.4416], ["O", 0.0605, 0.945, 0.5743], ["O", 0.7313, 0.4199, 0.1002], ["O", 0.62, 0.239, 0.6677], ["Si", 0.5632, 0.9612, 0.7947], ["B", 0.7558, 0.4934, 0.0214], ["O", 0.902, 0.1098, 0.9158], ["O", 0.8392, 0.9168, 0.8661], ["Si", 0.7431, 0.9133, 0.9544], ["O", 0.3887, 0.7458, 0.2795], ["O", 0.2061, 0.9307, 0.7217], ["O", 0.1764, 0.011, 0.0169], ["O", 0.2209, 0.6519, 0.0009], ["O", 0.5192, 0.8008, 0.4948], ["B", 0.8981, 0.7007, 0.6208], ["Si", 0.2343, 0.1818, 0.623], ["O", 0.8583, 0.0415, 0.6984], ["O", 0.5982, 0.286, 0.9877], ["O", 0.7599, 0.0147, 0.0399], ["Si", 0.9403, 0.1445, 0.2714], ["O", 0.1872, 0.8226, 0.5306], ["O", 0.8167, 0.6892, 0.85], ["Si", 0.3633, 0.0791, 0.2542], ["Si", 0.3125, 0.2321, 0.8485], ["O", 0.0956, 0.8919, 0.3863], ["O", 0.9145, 0.1199, 0.14], ["O", 0.4684, 0.1399, 0.656], ["O", 0.4977, 0.8754, 0.1563], ["O", 0.8326, 0.7134, 0.332], ["O", 0.2971, 0.3985, 0.0993], ["O", 0.9743, 0.6598, 0.2298]]}, "run_times": ["r²SCAN and HSE06 on the channel in our DFT code, 2 runs (3 to 12 atoms): 22 to 28 s each on 16 vCPUs (AMD EPYC, Intel Xeon).", "melt, quench and vibrations of the glass with PET-MAD, 6 runs (126 atoms): 2,717 to 3,313 s each on 4 vCPUs (AMD EPYC).", "r²SCAN relaxation of the glass in our DFT code, 6 runs (126 atoms): 132 to 753 s each on 16 vCPUs (AMD EPYC, Intel Xeon).", "levels of the glass in our DFT code, once with HSE06 and twice with dielectric-dependent PBE0, 6 runs (126 atoms): 256 to 640 s each on 16 vCPUs (AMD EPYC, Intel Xeon).", "melt and quench of the film with PET-MAD, 16 runs (152 atoms): 2,325 to 2,898 s each on 4 vCPUs (AMD EPYC).", "relaxation of the sheet on the film with PET-MAD and D3, 16 runs (188 atoms): 467 to 766 s each on 4 vCPUs (AMD EPYC).", "r²SCAN+rVV10 relaxation of the stack in our DFT code, 16 runs (188 atoms): 66 to 157 s each on 16 vCPUs (AMD EPYC, Intel Xeon)."]}